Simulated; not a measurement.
{"series": "Core levels after a step on bare Pd(111): MCl₅ dissociates at its bond to Cl", "what_changes": "the central atom M", "about": "These values are gathered from the members' own records, and the series may have further members that aren't given here. A pair of members is compared in the methods that have both. The methods disagree on it if two put it in opposite orders, each by more than any stated margin, and it's otherwise too close to tell if one is within that margin. Signs are counted likewise. A percentage is null where the mean size is within the margin. Agreement between methods doesn't show that they're right.", "quantities": [{"quantity": "Cl 2p3/2 binding energy from the Fermi level, in eV", "methods_and_checks": ["Plane-wave PAW DFT in VASP 6.6.1, as the difference of total energies with and without a core hole, corrected on a surface for the hole's periodic images. Each functional takes the same structure, which r²SCAN+rVV10 in our DFT code relaxed, mostly from a learned potential's proposal. Each element's binding energies are tied to one measured line, so the functionals' agreement on their size shows little, and it's their changes between members that test them. The runs have a frozen core, and on our test molecules r²SCAN's 2p shifts of Al, Si, P and S were on average 6 to 7% larger than all-electron PySCF's, by up to 0.6 eV, and some metals' were off by as large a share or more. A small shift whose initial- and final-state parts nearly cancel can be off by a larger one. A member with unlike atoms of an element gives the sort that its note names. Unless the quantity names an element, that atom can be of another element from one member to the next, as the one that binds comes first. Outside metals each face has its own zero, its vacuum level, so a change of binding energy between faces includes that of their potentials, and spectra wouldn't show it as it stands. Members can differ in their site and coverage, and their own records have the known errors."], "members": [{"member": "Mo", "note": "2p3/2 of Cl, bonded to 3 Pd of the surface; its own record has a doubt; its sort is unchecked against measurements", "r²SCAN": 197.93, "RPBE": 198.04, "PBEsol": 198.1}, {"member": "W", "note": "2p3/2 of Cl, bonded to 3 Pd of the surface; its sort is unchecked against measurements", "r²SCAN": 197.96, "RPBE": 198.06, "PBEsol": 198.11}], "agreement": {"margin": 0.1, "all methods": {"on_each_member's_sign": {"agree": 2, "disagree": 0}, "on_each_pair's_order": {"agree": 0, "disagree": 0, "too_close_to_tell": 1}}, "RPBE against r²SCAN": {"on_each_member's_sign": {"agree": 2, "disagree": 0}, "on_each_pair's_order": {"agree": 0, "disagree": 0, "too_close_to_tell": 1}, "mean_difference": 0.105, "mean_absolute_difference_as_percent_of_the_mean_size": 0.1, "mean_absolute_difference_in_changes_between_members_as_percent_of_their_mean_size": null}, "PBEsol against r²SCAN": {"on_each_member's_sign": {"agree": 2, "disagree": 0}, "on_each_pair's_order": {"agree": 0, "disagree": 0, "too_close_to_tell": 1}, "mean_difference": 0.16, "mean_absolute_difference_as_percent_of_the_mean_size": 0.1, "mean_absolute_difference_in_changes_between_members_as_percent_of_their_mean_size": null}}}, {"quantity": "shift from the substrate's own line, of a surface atom that the species has changed, in eV", "methods_and_checks": ["Plane-wave PAW DFT in VASP 6.6.1, as the difference of total energies with and without a core hole, corrected on a surface for the hole's periodic images. Each functional takes the same structure, which r²SCAN+rVV10 in our DFT code relaxed, mostly from a learned potential's proposal. Each element's binding energies are tied to one measured line, so the functionals' agreement on their size shows little, and it's their changes between members that test them. The runs have a frozen core, and on our test molecules r²SCAN's 2p shifts of Al, Si, P and S were on average 6 to 7% larger than all-electron PySCF's, by up to 0.6 eV, and some metals' were off by as large a share or more. A small shift whose initial- and final-state parts nearly cancel can be off by a larger one. A member with unlike atoms of an element gives the sort that its note names. Unless the quantity names an element, that atom can be of another element from one member to the next, as the one that binds comes first. Outside metals each face has its own zero, its vacuum level, so a change of binding energy between faces includes that of their potentials, and spectra wouldn't show it as it stands. Members can differ in their site and coverage, and their own records have the known errors."], "members": [{"member": "Mo", "note": "3d5/2 of surface Pd bonded to 9 Pd, and to Cl of the species; its own record has a doubt; its sort is unchecked against measurements", "r²SCAN": -0.14, "RPBE": -0.15, "PBEsol": -0.15}, {"member": "W", "note": "3d5/2 of surface Pd bonded to 9 Pd, and to Cl of the species; its sort is unchecked against measurements", "r²SCAN": -0.14, "RPBE": -0.16, "PBEsol": -0.16}], "agreement": {"margin": 0.1, "all methods": {"on_each_member's_sign": {"agree": 2, "disagree": 0}, "on_each_pair's_order": {"agree": 0, "disagree": 0, "too_close_to_tell": 1}}, "RPBE against r²SCAN": {"on_each_member's_sign": {"agree": 2, "disagree": 0}, "on_each_pair's_order": {"agree": 0, "disagree": 0, "too_close_to_tell": 1}, "mean_difference": -0.015, "mean_absolute_difference_as_percent_of_the_mean_size": 10.7, "mean_absolute_difference_in_changes_between_members_as_percent_of_their_mean_size": null}, "PBEsol against r²SCAN": {"on_each_member's_sign": {"agree": 2, "disagree": 0}, "on_each_pair's_order": {"agree": 0, "disagree": 0, "too_close_to_tell": 1}, "mean_difference": -0.015, "mean_absolute_difference_as_percent_of_the_mean_size": 10.7, "mean_absolute_difference_in_changes_between_members_as_percent_of_their_mean_size": null}}}]}